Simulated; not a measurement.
{"formula": "Tb2Co3Ge5", "space_group": "Ibam", "property": "relaxed structure and formation energy", "method": {"name": "r²SCAN", "program": "our DFT code", "known_error": "On magnetic metals in our tests, it missed measured formation enthalpies by 0.08 eV per atom and volumes by 2% on average. Its competing phases and elements may have used any of our builds. Put on one zero, their energies agreed within 0.13 meV per atom in nine of ten, but about one magnetic run in fifty ended in another state."}, "notes": ["A learned potential took the relaxation's first steps, and DFT finished it. No distortion of lower symmetry was looked for, except any that an order of spins or orbitals brings, so the crystal may be unstable against one.", "The hull is built from a list of measured and predicted phases of these elements, in the same method. Most of those were relaxed by a learned potential and then loosely by DFT, which in a few left the potential's cell as it was.", "The states at the Fermi level are averaged over about 0.1 eV.", "A label such as Co1 counts that element's sites, in the structure's order.", "The formation energy is relative to hcp Tb (taken without spin, though weak 5d moments would lower that metal by about 20 meV per atom in r²SCAN with 4f frozen), ferromagnetic fcc Co (lower in r²SCAN than its usual form) and diamond Ge.", "Tb is calculated as trivalent, with its 4f electrons held in the core, so their moment and levels are left out. Its PAW file is pslibrary's, regenerated with an added f projector that was set by agreement with VASP.", "Holding 4f in the core leaves false steps in formation energy from one lanthanide to the next. The energy above the hull mostly cancels these steps. r²SCAN puts the magnetic metals Cr, Fe and Co too low in energy beside many of their compounds, so one that has been made can seem unstable, most of all where that element is among its competing phases. In our tests, the formation energies of CoSb, Co₂P, Zr₂Co, HfCo₂, FeGe, FeSi and Cr₃Si lay about 0.1 to 0.2 eV per atom above measured ones, but those of Pt's alloys with Cr or Fe (CrPt₃, FePt, FePt₃ and Fe₃Pt) lay about as far below. A frozen 4f shell overstates the lanthanides' contraction.", "r²SCAN can give a metal moments that are too large, or that the real one lacks, and can choose the wrong order."], "values": {"formation_energy_eV_per_atom": -0.546, "energy_above_hull_meV_per_atom": 0, "band_gap_eV": 0.0, "states_at_fermi_level_per_eV_per_atom": 0.47, "unenhanced_sommerfeld_coefficient_mJ_per_K2_per_mol_of_atoms": 1.12, "density_g_per_cm3": 8.84, "volume_Å3_per_atom": 16.11, "magnetic_order_without_4f_moments": "ferromagnetic", "kind_of_order_is_decided_in_this_method": true, "net_moment_without_4f_moments_μB_per_formula_unit": 0.91, "dimensions_of_bonding": 3, "is_polar": false, "nearest_neighbours_Å": {"Co–Ge": 2.28, "Tb–Ge": 2.86}, "neighbours": {"Tb": "10 Ge at 2.86 to 3.20 Å and 7 Co at 3.03 to 3.43 Å", "Co1": "6 Ge (4 at 2.40 and 2 at 2.65 Å), 2 Co at 2.89 Å and 4 Tb at 3.33 Å", "Co2": "5 Ge (1 at 2.28, 2 at 2.34 and 2 at 2.39 Å) and 4 Tb (1 at 3.03, 2 at 3.14 and 1 at 3.27 Å)", "Ge1": "4 Co at 2.39 Å, 2 Ge at 2.89 Å and 4 Tb at 3.11 Å", "Ge2": "3 Co (2 at 2.34 and 1 at 2.65 Å, the nearest two 98° apart), 4 Ge (2 at 2.63 and 2 at 2.89 Å) and 4 Tb (2 at 3.11 and 2 at 3.12 Å)", "Ge3": "3 Co (1 at 2.28 and 2 at 2.40 Å), 2 Ge at 2.63 Å and 4 Tb (1 at 2.86, 2 at 3.09 and 1 at 3.20 Å)"}, "shortest_distances_of_other_pairs_Å": {"Tb–Tb": 3.93}, "lowest_mixture_of_other_formulas": [{"formula": "TbCoGe3", "space_group": "Cmmm", "share_of_atoms": 0.5, "formation_energy_eV_per_atom": -0.515, "structure_is_by_analogy": true}, {"formula": "TbCo2Ge2", "space_group": "I4/mmm", "share_of_atoms": 0.5, "formation_energy_eV_per_atom": -0.568, "structure_is_from": "the Materials Project"}], "energy_above_that_mixture_meV_per_atom": -5}, "structure": {"cell": {"a": 9.606, "b": 11.617, "c": 5.775}, "sites": [["Tb", "8j", 0.2346, 0.3641, 0], ["Co", "4a", 0, 0, 0.25], ["Co", "8j", 0.1058, 0.6391, 0], ["Ge", "4b", 0.5, 0, 0.25], ["Ge", "8g", 0, 0.2284, 0.25], ["Ge", "8j", 0.1629, 0.095, 0]], "relaxed_in": "r²SCAN", "before_relaxation": {"source": "a calculated one from the Materials Project", "space_group": "C2/c", "cell": {"a": 11.098, "b": 11.791, "c": 5.734, "beta": 119.48}, "sites": [["Tb", "8f", 0.2322, 0.1393, 0.2328], ["Co", "4e", 0, 0.5022, 0.25], ["Co", "8f", 0.0985, 0.1407, 0.6173], ["Ge", "4e", 0, 0.0076, 0.25], ["Ge", "4e", 0, 0.2742, 0.25], ["Ge", "4e", 0, 0.7148, 0.25], ["Ge", "8f", 0.1694, 0.4079, 0.1719]]}}, "notes_on_the_results": {"notes": ["The crystal's relaxation began in space group C2/c with 20 atoms in the primitive cell, and ended within 0.03 Å of the higher symmetry of space group Ibam.", "No other structure of this formula was found to lie lower.", "The relaxed crystal is itself among the listed phases, one built by analogy with a form of Ce₂Co₃Ge₅."]}, "run_times": {"relaxation_and_ground_state": ["The learned potential PET-OMat, first guess at the structure, which DFT may not use (20 atoms): 12 s on 4 vCPUs (AMD EPYC).", "Our DFT code, r²SCAN single point (20 atoms, 32 k-points, spin-polarised): 41 s on 4 vCPUs (AMD EPYC).", "Our DFT code, r²SCAN single point, 11 runs (light settings): from 13 s (20 atoms, 144 k-points) to 3.2 min (80 atoms, 40 k-points, spin-polarised) on 16 vCPUs (AMD EPYC), summing to 11 min.", "Our DFT code, r²SCAN relaxation, 7 runs: from 54 s (20 atoms, 144 k-points, 10 steps) to 7.6 min (40 atoms, 162 k-points, spin-polarised, 5 steps) on 16 vCPUs (AMD EPYC), summing to 19 min.", "Our DFT code, r²SCAN single point with band energies (20 atoms, 324 k-points, bands at 217 k-points, spin-polarised): 2.0 min on 16 vCPUs (AMD EPYC).", "Together these used 8.7 vCPU-hours."]}}